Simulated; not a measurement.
{"step": "CH3NH* → CH2NH* + H*", "face": "CoSi(100)", "about": "Part of a network of reactions for the thermal atomic layer deposition of CoSi on itself. The slab was cut from the crystal at rev-vdW-DF2's lattice (a = 4.419 Å), and is 7.5 Å thick, with its lowest 50% of atoms held and Co and Si outermost. In rev-vdW-DF2 it had the lowest surface energy, by only 1 to 3%, of 29 endings of 6 low-index faces that aren't polar, each in its smallest cell, at chemical potentials midway between those of the film's equilibria with its two neighbouring solids. In rev-vdW-DF2's tests of this slab with Cl, CO and an adatom, a finer k-mesh than the energies' moved an energy of adsorption by up to 0.008 eV (0.5%), a wider cell (where the site was the same) by 0.005 eV (0.3%), and more held layers by 0.01 eV (0.7%), where the percentages are of those energies' mean size. The clean slab has no moment in rev-vdW-DF2, but r²SCAN+rVV10 has a magnetic state that is 20 meV an atom lower, which isn't used.", "method": "Plane-wave PAW DFT in our DFT code. rev-vdW-DF2 made the structures and vibrations, from starts that learned potentials proposed, and r²SCAN+rVV10, optB88-vdW and RPBE are single points on those structures. optB88-vdW is close kin to rev-vdW-DF2, so their agreement shows little, and RPBE has no dispersion, so it binds large fragments too weakly. A star marks what is adsorbed. Each fragment is alone in its cell on a clean face, where a film that grows is crowded and rough. Energies are electronic, with no zero-point energy unless they say so. The slab is Co48Si48, with its lowest 48 atoms held, in a cell of 1.17 nm² by 25 Å, with a dipole correction. Its k-mesh is 2×2 shifted for structures and 3×3 for energies, which are extrapolated from a Gaussian smearing of 0.2 eV. Each energy had a search for lower electronic states. rev-vdW-DF2's also tested for a magnet, and the other methods have spin only where it found one. Wavenumbers are with the slab held still, so by the reduced mass the stretch of a bond to one of its atoms is too low, by up to about half where that atom is much the lighter. Reactants and products are each at their lowest found, and apart, from runs that aren't among those timed here. Atoms count as bonded within 1.22 times the sum of their covalent radii plus 0.1 Å, and hollows of different stacking aren't told apart.", "search": "The learned potential PET-MAD began 18 scans and 40 guesses with the bonds half made, and refined the lowest, which it also tried at 24 other places. Another learned potential climbed from 32 copies of the lowest tops. DFT tried 2 of the lowest paths, and a lower one may exist. Moves between sites and conformers are taken to be faster than the step. One calculator jumped between all these structures, which is the likely cause of any warning on its trajectory's energy.", "known_errors": ["Against 15 barriers of small molecules on Ru, Rh, Ir and NiAl, derived from measurements (three are those of functionals that match molecular beams, one of them RPBE), the mean absolute error was 0.41 eV (46% of the mean size) in rev-vdW-DF2, 0.50 (55%) in r²SCAN+rVV10, 0.35 (39%) in optB88-vdW and 0.16 (18%) in RPBE. On average rev-vdW-DF2 put the 7 from the gas 0.56 eV (77%) too low, the 5 splittings on the surface 0.29 eV (31%) too low and the 3 recombinations 0.28 eV (22%) too high. In rev-vdW-DF2, 29 differences between them of over 0.2 eV (0.87 on average) were 58% off, and 86% had the right sign. So rev-vdW-DF2 missed our pass mark (0.2 eV and 25%, with differences under 50% off and 85% right in sign). RPBE met it. Trends between faces are barely tested. No measured case had a halogen, a precursor or a large ligand, or was on Mo or a silicide.", "A random 162 steps were searched again on PET-MAD alone, about three times as hard and from another seed. In rev-vdW-DF2 its top was over 0.1 eV lower (about 14% of a typical barrier) in 24, and that much higher in 11. Only 10 of the lower ones were converged saddles that lead to the products, and those were at most 0.5 eV lower.", "As a test of the program alone, VASP made r²SCAN+rVV10 single points on the same structures for 1099 steps of smaller fragments without spin. Its barriers differed from our DFT code's by a mean 0.004 eV (0.6% of their mean size), and by at most 0.03."], "outcome": "The top is a saddle that was converged on DFT's forces, with a negative curvature along its mode. DFT relaxations from its two sides gave the structures before and after it. Those could stop at 0.05 eV/Å, so either may be a shelf and no true minimum.", "top_above_the_reactants_eV": {"rev-vdW-DF2": 0.85, "r²SCAN+rVV10": 0.81, "optB88-vdW": 0.97, "RPBE": 1.02, "range": "0.21 eV, 23% of their mean size (0.16 eV without RPBE)"}, "reaction_energy_eV": {"rev-vdW-DF2": 0.32, "r²SCAN+rVV10": 0.27, "optB88-vdW": 0.4, "RPBE": 0.48, "range": "0.21 eV, 57% of their mean size (0.13 eV without RPBE)", "signs": "agree"}, "rates": {"about": "By transition-state theory, at kT/h over the highest in free energy of the top and the two sides, with no tunnelling, diffusion or count of equivalent paths. Where two fragments meet, a constant is per site, and is to be multiplied by both coverages. The adsorbate's atoms vibrate harmonically on a rigid slab, with imaginary modes and those under 50 cm⁻¹ raised to that, which understates the entropy of what is loosely bound.", "°C": [200, 300, 400], "forward": {"rev-vdW-DF2_zero_point_change_to_the_top_eV": -0.14, "rev-vdW-DF2_prefactor_over_the_top_at_300_°C_per_s": "2.4e+12", "log10_rate_constant_per_s": {"rev-vdW-DF2": [4.8, 6.2, 7.1], "r²SCAN+rVV10": [5.2, 6.5, 7.4], "optB88-vdW": [3.6, 5.2, 6.3], "RPBE": [3.0, 4.6, 5.8], "range": [2.2, 1.9, 1.6], "range_without_RPBE": [1.6, 1.3, 1.1]}}, "backward": {"rev-vdW-DF2_zero_point_change_to_the_top_eV": -0.01, "rev-vdW-DF2_prefactor_over_the_top_at_300_°C_per_s": "1.0e+13", "log10_rate_constant_per_s": {"rev-vdW-DF2": [7.5, 8.5, 9.2], "r²SCAN+rVV10": [7.3, 8.3, 9.1], "optB88-vdW": [7.0, 8.1, 8.9], "RPBE": [7.3, 8.3, 9.1], "range": [0.5, 0.4, 0.3], "range_without_RPBE": [0.5, 0.4, 0.3]}}}, "in_rev-vdW-DF2": {"apart": {"CH3NH*": "N to 1 Co and 1 Si", "CH2NH*": "C to 1 Co; N to 1 Co and 1 Si", "H*": "H to 1 Co and 1 Si"}, "along_the_path": {"before": {"eV_against_the_top_on_the_structures_mesh": -0.85, "parting_C1–H3_Å": 1.1, "bonded": "N to 1 Co and 1 Si"}, "top": {"eV_against_the_top_on_the_structures_mesh": 0.0, "parting_C1–H3_Å": 1.69, "bonded": "C to 1 Co; H to 1 Co; N to 1 Co and 1 Si"}, "after": {"eV_against_the_top_on_the_structures_mesh": -0.22, "parting_C1–H3_Å": 2.41, "bonded": "C to 1 Co; H to 2 Co; N to 1 Co and 1 Si"}}, "at_the_top": {"bonds_to_the_slab_Å": {"C1–Co(s)": [2.02], "H3–Co(s)": [1.5], "N5–Si(s)": [1.86], "N5–Co(s)": [2.02]}, "own_bonds_Å": {"C1–H2": 1.09, "C1–H4": 1.09, "C1–N5": 1.4, "N5–H6": 1.03}, "bader_charge_e": -0.57, "bader_charges_e": {"C1": 0.31, "H2": 0.07, "H3": -0.05, "H4": 0.06, "N5": -1.36, "H6": 0.39}, "work_function_eV": {"clean": 4.79, "with_it": 4.17}, "d_band_centre_of_the_bonded_atoms_when_clean_eV": -1.05, "largest_move_of_a_slab_atom_Å": 0.23, "wavenumbers_cm-1": "684i 152 237 321 388 442 508 777 835 1055 1077 1157 1305 1426 1935 3001 3089 3342", "structure_Å": "C1 0.00 0.00 2.03; H2 1.08 0.17 2.08; H3 -0.57 1.34 1.19; H4 -0.57 0.32 2.92; N5 -0.40 -1.22 1.48; H6 -1.28 -1.61 1.84; Co(s) -0.67 0.27 0.15; Si(s) 0.43 -2.04 0.03"}}, "run_times": ["a search for a fragment's poses with the learned potential PET-MAD (102 atoms): 308 s on 16 vCPUs (AMD EPYC).", "a search for a step's saddles with the learned potential PET-MAD (102 atoms): 1,370 s on 16 vCPUs (Intel Xeon).", "rev-vdW-DF2 search for a saddle and its ends in our DFT code, with the learned potential PET-MAD choosing the steps (102 atoms): 750 s on 16 vCPUs (AMD EPYC).", "rev-vdW-DF2 relaxation of a slab in our DFT code (96 atoms): 26 s on 16 vCPUs (AMD EPYC).", "rev-vdW-DF2 single point on a slab in our DFT code, with a search for lower electronic states, 3 runs (96 to 102 atoms): 18 to 654 s each on 16 vCPUs (AMD EPYC).", "r²SCAN+rVV10 single point on a slab in our DFT code, with a search for lower electronic states, 2 runs (96 to 102 atoms): 173 to 267 s each on 16 vCPUs (AMD EPYC).", "optB88-vdW single point on a slab in our DFT code, with a search for lower electronic states, 2 runs (96 to 102 atoms): 42 to 87 s each on 16 vCPUs (AMD EPYC).", "RPBE single point on a slab in our DFT code, with a search for lower electronic states, 2 runs (96 to 102 atoms): 36 to 63 s each on 16 vCPUs (AMD EPYC).", "searches for saddles and their ends with a learned potential, and not DFT (102 atoms): 45 s on one shared H100.", "rev-vdW-DF2 force constants of an adsorbate by finite differences in our DFT code (102 atoms): 711 s on 16 vCPUs (AMD EPYC)."]}